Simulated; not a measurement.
{"formula": "KYCu2O4", "space_group": "P4/mmm", "property": "magnetic ordering temperature, exchange couplings and magnons", "method": {"name": "r²SCAN linear response, with a classical Monte Carlo", "program": "The DFT code and UppASD 6.0.2"}, "notes": ["The spins are turned slightly, with all the electrons free to relax, and the energy is mapped on E = −Σ J e·e over pairs of unit vectors, so a positive J favours parallel spins.", "The response leaves out the U with which the crystal was relaxed.", "The Curie–Weiss temperature is much rougher than an ordering temperature, and can have the wrong sign where couplings compete.", "A coupling's neighbours are the number of such pairs that an atom of its first site has, on average.", "With the same couplings, quantum spins S would have mean-field and Curie–Weiss temperatures (S + 1)/S times as large as these classical ones.", "The remaining notes are on the crystal's structure and ground state.", "In our tests on ten oxides and oxychlorides of divalent Cu, the gap in r²SCAN with a U missed measured ones by 0.4 eV on average, and was from 1.0 too narrow to 0.4 too wide.", "r²SCAN+U can choose the wrong magnetic order, or give one to a crystal that really has none."], "caution": "Some of these results are doubtful; see the notes after them.", "structure": {"cell": {"a": 3.857, "c": 7.016}, "sites": [["K", "1a", 0, 0, 0], ["Y", "1b", 0, 0, 0.5], ["Cu", "2h", 0.5, 0.5, 0.2775], ["O", "4i", 0, 0.5, 0.2979]], "relaxed_in": "r²SCAN+U (U = 3 eV on Cu)", "starting_structure": "a calculated one from the Materials Project"}, "values": {"neel_temperature_K": 214, "mean_field_temperature_K": 364, "curie_weiss_temperature_K": -354, "model_keeps_the_order": true, "magnon_bandwidth_meV": 492, "fastest_magnon_speed_km_per_s": 140, "slowest_magnon_speed_km_per_s": 17, "mean_spins_with_what_they_induce_μB": {"Cu": 0.59}, "chief_couplings": [{"pair": "Cu–Cu", "distance_Å": 3.12, "neighbours": 1, "spins": "opposed", "J_meV": -2.5}, {"pair": "Cu–Cu", "distance_Å": 3.86, "neighbours": 4, "spins": "opposed", "J_meV": -19.3}, {"pair": "Cu–Cu", "distance_Å": 3.89, "neighbours": 1, "spins": "opposed", "J_meV": -0.29}, {"pair": "Cu–Cu", "distance_Å": 4.96, "neighbours": 4, "spins": "parallel", "J_meV": 0.36}, {"pair": "Cu–Cu", "distance_Å": 5.45, "neighbours": 4, "spins": "parallel", "J_meV": 6.5}, {"pair": "Cu–Cu", "distance_Å": 7.71, "neighbours": 4, "spins": "parallel", "J_meV": -8.1}, {"pair": "Cu–Cu", "distance_Å": 8.62, "neighbours": 8, "spins": "opposed", "J_meV": -1.5}, {"pair": "Cu–Cu", "distance_Å": 10.91, "neighbours": 4, "spins": "parallel", "J_meV": 3.5}, {"pair": "Cu–Cu", "distance_Å": 10.91, "neighbours": 1, "spins": "opposed", "J_meV": 0.0}]}, "ground_state": {"method": "r²SCAN+U", "program": "dft", "energy_above_hull_meV_per_atom": 12, "magnetic_order": "antiferromagnetic"}, "notes_on_the_results": {"notes": ["In this calculation it is an insulator, with a gap of 0.34 eV. That is judged on a k-mesh, between whose points so narrow a gap may close.", "All of one atom's couplings add up to: Cu +94.2 meV. In such a sum each counts as positive where it favours this order. The model fades them out between 7 and 14 Å, and each sum is of the faded ones, though the chief couplings are given whole. In the model, parallel spins lie 93 meV per spin above this order, with the structure held.", "In the model this order is stable against every small turn, so no spiral, canting or other order lies lower.", "In one direction its order has next to no stiffness, since its layers or chains are hardly coupled or since couplings cancel, and a lone layer or chain of such spins never quite orders. So the Monte Carlo's figure is only an estimate: the temperature at which the order spreads across the finite sample that was simulated, or across one of its layers. Whether and where the real crystal orders would depend on its anisotropy and on quantum fluctuations, which are left out.", "The magnons are from linear spin-wave theory without anisotropy. The highest magnons lie above this calculation's gap of about 0.34 eV, though the theory assumes that they lie far below the electrons' own excitations. So their bandwidth may be far too high.", "The response is on a k-mesh of 180 points, with a smearing of 0.05 eV.", "On Cu, r²SCAN's magnons are probably too high, as Sr₂CuO₂Cl₂'s are by nearly half."]}, "run_times": {"this_property": ["r²SCAN single point (16 atoms, 72 k-points, spin-polarised, light settings): 20 s on 4 vCPUs (Intel Xeon).", "r²SCAN single point with exchange couplings (16 atoms, 180 k-points, spin-polarised): 3.2 min on 16 vCPUs (Intel Xeon).", "UppASD, classical Heisenberg Monte Carlo temperature scan with the model's ground state and spin waves (4 spins and 436 couplings per cell, supercells of some thousands of spins): 4.5 min on 2 vCPUs (AMD EPYC).", "Together these used 62 vCPU-minutes."]}}